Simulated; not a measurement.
{"property": "how strain changes a hop's barrier", "host": "silicon", "formula": "Si", "defect": "an interstitial Zn", "symbol": "Zn_i", "method": "Plane-wave PAW DFT, in a supercell of 256 sites with one k-point away from Γ, Gaussian smearing of 0.01 eV and no symmetry, at 0 K and without vibrations, dispersion or spin–orbit coupling. The starts are the lowest form and the highest saddle of the lowest path for long-range travel that a search with elastic bands had found in r²SCAN, without strain and with an older build. r²SCAN relaxed the atoms to 0.005 eV/Å without strain, and to 0.01 at each strain of the series. The saddle, to twice those forces, came from a minimum-mode search that tested its curvature and order once but not its ends, and was mostly followed by relaxations across that mode and our own Newton steps along it. HSE06 and PBEsol each moved the atoms again, without strain. Each method has its own lattice and elastic constants, and its cutoff's middle is 450 eV in r²SCAN, 390 eV in HSE06 and 390 eV in PBEsol. Each relaxed cell was searched for lower electronic states. A strained one starts from the unstrained structure and magnetic order, so another form may come lower under strain. Dipoles come from the stress less the perfect supercell's, averaged over the defect's own symmetry.", "known_error": "This kind missed its check against measurements. The main methods missed five measured migration volumes, all small, by 93% of their mean size on average. Only one was in a host with a gap, germanium, where r²SCAN has the right sign but over twice the size. No saddle's anisotropy was checked. A migration volume can depend on the supercell's size, mostly in oxides and Ge. In r²SCAN a larger supercell changed 13 of 77 migration volumes by over 10% and 0.5 Å³, with a median of 19% among those. Ten of them were among the 32 in oxides, and two among the five in Ge.", "definitions": "Strain and stress are positive in tension. The conventional cell's a lies along x and its b in the plane of x and y, and tensors are listed as xx, yy, zz, yz, xz and xy. The elastic dipole is minus the formation energy's slope in the strain, with the atoms' chemical potentials fixed. The relaxation volume is that energy's slope in the pressure, where 1 Å³ is 6.24 meV/GPa. It's the crystal's change of volume at a fixed number of sites. An atom's listed neighbours are only its nearest, and may leave out bonds that are over about a tenth longer. The barrier is the saddle's energy over the lowest form's, which needn't lie beside it, and leaves out the defect's formation. The migration dipole is the saddle's less the mean over the lowest form's orientations, and a positive migration volume means that pressure raises the barrier. Under biaxial strain the crystal is a film on the named plane with a free face, and under uniaxial stress a bar along the named direction with free sides, both by linear elasticity. Slopes are for the printed orientation under each equivalent plane or direction. The series takes at each sign the one that lowers the energy most, as if the defect could turn, and does so for the form and the saddle separately, so it gives the easiest copy of this hop, which needn't be enough for long-range travel. The barrier's slopes hold only while a strain splits the lowest form's orientations by less than kT.", "notes": ["This charge needn't be the stable one at a given Fermi level."], "host_crystal": {"space_group": "Fd-3m", "a_b_c_Å": {"r²SCAN": [5.444, 5.444, 5.444], "HSE06": [5.439, 5.439, 5.439], "PBEsol": [5.432, 5.432, 5.432]}, "volume_per_atom_Å3": {"r²SCAN": 20.17, "HSE06": 20.11, "PBEsol": 20.04}, "bulk_modulus_GPa": {"r²SCAN": 97, "HSE06": 98, "PBEsol": 94}, "elastic_constants_in_r²SCAN_GPa": {"C11": 168, "C12": 61, "C44": 81}, "band_gap_eV": {"r²SCAN": 0.77, "HSE06": 1.14, "PBEsol": 0.47}, "gap_under_pressure_meV_per_GPa": {"r²SCAN": -17.7, "HSE06": -17.8, "PBEsol": -18.8}}, "lowest_form": {"charge": 0, "net_spin_μB": 0, "structure_in_r²SCAN": {"point_group_within_0.04_Å": "-43m", "in_words": "One Zn lies between the sites, with 4 Si at 2.45 Å and 6 Si at 2.75 to 2.76 Å.", "nearest_atoms_Å": ["Zn 0.00 0.00 0.00", "Si -1.42 -1.42 1.42", "Si 1.41 1.42 1.42", "Si 1.42 -1.42 -1.42", "Si -1.42 1.42 -1.42", "Si 2.75 0.00 0.00", "Si 0.00 0.00 -2.76", "Si 0.00 -2.75 0.00", "Si -2.76 0.00 0.00", "Si 0.00 2.76 0.00", "Si 0.00 0.00 2.75"]}, "Bader_charges_and_volumes_in_r²SCAN": "Zn +0.17 e and 13.3 Å³", "elastic_dipole_eV": {"r²SCAN": [5.6, 5.6, 5.6, 0.0, 0.0, 0.0], "HSE06": [6.3, 6.3, 6.3, 0.0, 0.0, 0.0], "PBEsol": [5.1, 5.1, 5.1, 0.0, 0.0, 0.0]}, "relaxation_volume_Å3": {"r²SCAN": 9.3, "HSE06": 10.3, "PBEsol": 8.8}}, "saddle": {"charge": 0, "net_spin_μB": 0, "structure_in_r²SCAN": {"point_group_within_0.04_Å": "-3m", "in_words": "One Zn lies between the sites, with 6 Si at 2.40 Å.", "nearest_atoms_Å": ["Zn 0.00 0.00 0.00", "Si -2.16 -0.74 -0.74", "Si 0.74 2.16 -0.74", "Si -0.74 0.74 -2.16", "Si 0.74 -0.74 2.16", "Si -0.74 -2.16 0.74", "Si 2.16 0.74 0.74"]}, "Bader_charges_and_volumes_in_r²SCAN": "Zn +0.07 e and 14.1 Å³", "elastic_dipole_eV": {"r²SCAN": [6.9, 6.9, 6.9, -5.2, 5.2, 5.2], "HSE06": [7.3, 7.3, 7.3, -5.4, 5.4, 5.4], "PBEsol": [6.1, 6.1, 6.1, -5.0, 5.0, 5.0]}, "relaxation_volume_Å3": {"r²SCAN": 11.4, "HSE06": 11.9, "PBEsol": 10.5}}, "hop": {"largest_moves_between_its_ends": "Zn by (-1.4, 1.4, 1.3) Å", "barrier_eV": {"r²SCAN": 0.89, "HSE06": 0.96, "PBEsol": 0.85}, "migration_dipole_eV": {"r²SCAN": [1.2, 1.2, 1.2, -5.2, 5.2, 5.2], "HSE06": [1.0, 1.0, 1.0, -5.4, 5.4, 5.4], "PBEsol": [1.0, 1.0, 1.0, -5.0, 5.0, 5.0]}, "migration_volume_Å3": {"r²SCAN": 2.0, "HSE06": 1.6, "PBEsol": 1.7}, "slopes_of_the_barrier": {"meV_per_%_of_biaxial_strain": {"(0 0 1), (0 1 0), (1 0 0)": {"r²SCAN": -15, "HSE06": -12, "PBEsol": -12}}, "meV_per_%_of_strain_under_uniaxial_stress": {"[1 1 0], [1 0 1], [0 1 -1]": {"r²SCAN": -62, "HSE06": -63, "PBEsol": -59}, "[1 -1 0], [1 0 -1], [0 1 1]": {"r²SCAN": 48, "HSE06": 52, "PBEsol": 48}}}, "classical_rates_with_an_assumed_prefactor_of_1e13_per_s": {"at_400_°C": {"log10_of_hops_per_s": {"r²SCAN": 6.3, "HSE06": 5.8, "PBEsol": 6.6}, "factor_at_1_GPa_of_pressure": {"r²SCAN": 0.8, "HSE06": 0.84, "PBEsol": 0.83}, "range_of_the_methods_in_decades": 0.9}, "at_1000_°C": {"log10_of_hops_per_s": {"r²SCAN": 9.5, "HSE06": 9.2, "PBEsol": 9.6}, "factor_at_1_GPa_of_pressure": {"r²SCAN": 0.89, "HSE06": 0.91, "PBEsol": 0.91}, "range_of_the_methods_in_decades": 0.5}}}, "agreement_of_the_methods": "Each of the defect's volumes and slopes has 3 methods. Of the 6 that aren't close to zero, they agree on every sign, and their range is a median 13% of the largest size.", "series_in_r²SCAN": {"hydrostatic_pressure": {"volume_change_%": [-1.5, 0.0, 1.5], "pressure_GPa": [1.5, 0.0, -1.4], "lowest_form": {"change_in_formation_energy_meV": [86, 0, -84], "mean_distance_from_Zn_to_its_4_nearest_Si_Å": [2.443, 2.451, 2.459]}, "saddle": {"change_in_formation_energy_meV": [104, 0, -102], "mean_distance_from_Zn_to_its_6_nearest_Si_Å": [2.392, 2.402, 2.411]}, "barrier_eV": [0.908, 0.89, 0.872]}, "biaxial_strain_on_(0 0 1)_unless_another_is_named": {"strain_%": [-2.0, -1.0, 0.0, 1.0, 2.0], "stress_GPa": [-3.91, -1.9, 0.0, 1.78, 3.46], "volume_change_per_unit_strain": 1.27, "lowest_form": {"change_in_formation_energy_meV": [103, 61, 0, -83, -189], "mean_distance_from_Zn_to_its_4_nearest_Si_Å": [2.44, 2.445, 2.451, 2.459, 2.468]}, "saddle": {"change_in_formation_energy_meV": [109, 68, 0, -110, -265], "mean_distance_from_Zn_to_its_6_nearest_Si_Å": [2.387, 2.394, 2.402, 2.41, 2.42]}, "barrier_eV": [0.896, 0.897, 0.89, 0.863, 0.815]}, "uniaxial_stress_along_[1 1 0]_unless_another_is_named": {"strain_%": [-1.0, 0.0, 1.0], "stress_GPa": [-1.76, 0.0, 1.69], "volume_change_per_unit_strain": 0.59, "lowest_form": {"change_in_formation_energy_meV": [27, 0, -42], "mean_distance_from_Zn_to_its_4_nearest_Si_Å": [2.448, 2.451, 2.455]}, "saddle": {"direction": ["[1 -1 0]", null, "[1 1 0]"], "change_in_formation_energy_meV": [-16, 0, -116], "mean_distance_from_Zn_to_its_6_nearest_Si_Å": [2.4, 2.402, 2.408]}, "barrier_eV": [0.847, 0.89, 0.816]}}, "run_times": ["r²SCAN relaxation and search for lower states of the perfect supercell, in the DFT code (256 atoms): 158 s on 16 vCPUs (AMD EPYC).", "r²SCAN relaxation and search for lower states, in the DFT code (257 atoms): 121 s on 16 vCPUs (AMD EPYC).", "r²SCAN relaxations and searches for lower states under strain of the perfect supercell, in the DFT code, 4 runs (256 atoms): 170 to 331 s each on 16 vCPUs (AMD EPYC).", "r²SCAN relaxations and searches for lower states under strain, in the DFT code (257 atoms): 853 s on 16 vCPUs (AMD EPYC).", "r²SCAN saddle search and search for lower states, in the DFT code (257 atoms): 533 s on 16 vCPUs (AMD EPYC).", "r²SCAN saddle searches and searches for lower states under strain, in the DFT code (257 atoms): 1,859 s on 16 vCPUs (AMD EPYC).", "HSE06 relaxation and search for lower states of the perfect supercell, in the DFT code (256 atoms): 30 s on one H200.", "HSE06 relaxation and search for lower states, in the DFT code (257 atoms): 42 s on one H200.", "HSE06 saddle search and search for lower states, in the DFT code (257 atoms): 52 s on one H200.", "PBEsol relaxation and search for lower states of the perfect supercell, in the DFT code (256 atoms): 60 s on 16 vCPUs (AMD EPYC).", "PBEsol relaxation and search for lower states, in the DFT code (257 atoms): 65 s on 16 vCPUs (AMD EPYC).", "PBEsol saddle search and search for lower states, in the DFT code (257 atoms): 72 s on 16 vCPUs (AMD EPYC)."]}